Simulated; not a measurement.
{"formula": "CdZn3Se4", "space_group": "P-43m", "property": "barrier to an ion's migration", "of": {"ion": "Zn", "charge": 2, "mechanism": "vacancy", "path": "the easiest"}, "method": {"name": "HSE06 in a supercell, on paths from nudged elastic bands in the learned potential PET-MAD", "program": "The DFT code, with UPET 0.3.1 and ASE 3.30 for the paths", "known_error": "In our tests on 21 barriers of charged defects in insulators, nearly all of them vacancies, HSE06 missed the measured one by 0.16 eV on average and was too low in 17, where r²SCAN missed by 0.13 eV."}, "notes": ["The barrier is the least energy, above the lowest form of one isolated vacancy, at which the hops that were found join into an endless path. The energy to make the vacancy, its binding to other defects, and zero-point motion are left out.", "The supercell has 64 atoms and repeats every 11.6 Å, with the crystal's lattice held. The vacancy is made by removing Zn²⁺, against a uniform background charge, so no polaron goes with it. The lattice is r²SCAN's, and HSE06's own could give another barrier. The potential has no notion of charge, so its own energies may be those of another charge.", "The potential's own figures and the size corrections come from structures that the learned potential PET-MAD relaxed and DFT didn't. The potential was trained on r²SCAN, and has no notion of charge.", "Each energy has its own size correction, for the strain between the defect and its periodic copies, which the potential finds in a cell of 256 atoms. By a sum over point charges, the charge's interaction with its copies makes the barrier too high by about 0.4 eV divided by the static permittivity, which wasn't calculated.", "HSE06 samples the supercell's whole zone with one special k-point.", "The search follows a limited number of forms and hops, and can miss a lower path.", "Fixed settings of the search for hops, unless a run says otherwise: BFGS relaxes the defect's forms to 0.015 eV/Å or for 150 steps, whichever comes first. Each hop is first relaxed halfway along, in up to 5 of the roomiest ways past the atoms in between. Only hops that may bear on a barrier, and a few more, get a band, by one of those ways. Another way gets one only if its middle lies below that band's top, so a lower way can be missed. A band starts with 5 to 9 images between its ends, and has springs of 1 eV/Å² and the improved tangent. FIRE moves it to 0.3 eV/Å or for 25 steps, and then, with its top image climbing and looser limits for the others, to 0.04 eV/Å or for 80 steps. A band that passes a resting place is split there. A top image that hasn't settled is then moved on its own, by BFGS. A hop is given up if its ends relax to other places, if over 0.12 eV/Å is left on its top image, or if an atom jumps over 2.2 Å between images. In a larger cell BFGS relaxes each form and saddle to 0.01 eV/Å or for 110 steps, with a saddle kept from moving along its band. Any band still running 120 minutes into the search is stopped, and so is any relaxation at 180 minutes.", "Fixed settings of DFT's correction of a hop: it takes up to 10 quasi-Newton steps, which start from the potential's force constants and move no atom over 0.2 Å. They end once the next is predicted to change the energy by under 0.02 eV, or 0.06 after the last that is allowed, and that change is added. A saddle whose first forces reach 0.15 eV/Å (rms) is also tested by a step off it, if any step is left. HSE06 takes its own such steps after the semilocal functional's, from that one's geometry and force constants wherever it has settled the cell.", "The remaining notes are on the crystal's structure and ground state.", "The gap in r²SCAN is typically 20 to 30% too narrow, by our tests."], "caution": "The crystal's structure or ground state is in some doubt; see the notes after the results.", "structure": {"cell": {"a": 5.783}, "sites": [["Cd", "1a", 0, 0, 0], ["Zn", "3c", 0, 0.5, 0.5], ["Se", "4e", 0.2615, 0.2615, 0.2615]], "relaxed_in": "r²SCAN", "starting_structure": "a calculated one from the Materials Project"}, "values": {"barrier_eV": 1.29, "path_crosses_the_crystal": "in all three directions", "hops_calculated_in_DFT": [{"between": "two Zn sites", "length_Å": 4.09, "direction": "along ⟨110⟩", "saddle_above_the_lowest_form_eV": 1.29}, {"between": "two Zn sites", "length_Å": 5.78, "direction": "along ⟨100⟩", "saddle_above_the_lowest_form_eV": 1.41}], "neighbours_of_the_moving_ion": {"at_the_limiting_saddle": "3 Se at 2.28 to 2.47 Å and 1 Zn at 3.06 Å", "nearest_other_atom_there": "Se at 3.60 Å", "nearest_Se_there_had_they_not_moved": "1.94 to 2.52 Å", "nearest_Se_when_it_is_on_its_lattice_site": "4 at 2.47 Å"}, "size_correction_in_the_barrier_eV": 0.01, "by_the_learned_potential_alone": {"barrier_eV": 1.25, "energies_along_the_limiting_hop_without_size_correction_eV": [0.0, 0.21, 0.67, 1.04, 1.16, 1.2, 1.24, 1.09, 0.52, 0.15, 0.0], "limiting_hop_bows_by_Å": 1.0}}, "ground_state": {"method": "r²SCAN", "program": "dft", "energy_above_hull_meV_per_atom": 14, "magnetic_order": "none"}, "notes_on_the_results": {"notes": ["For comparison, r²SCAN by the DFT code puts the limiting saddle 1.25 eV above the same form of the vacancy, with the same correction for the cell's size, where HSE06 has 1.29. r²SCAN's forces were already small for the vacancy, which it left as the potential had relaxed it.", "On the vacancy as the potential had relaxed it, HSE06 found forces of 0.11 eV/Å (rms), and took 1 step, which moved atoms by up to 0.05 Å. On the saddle as r²SCAN had relaxed it, HSE06 found forces of 0.05 eV/Å (rms), for which the change from relaxing, under 0.02 eV, was only estimated.", "Of 3 candidate hops, the potential has a finished band for 2. Those with no finished band include one of 5.78 Å along ⟨100⟩, whose roughly relaxed middle lies at 2.13 eV.", "In the supercell the potential has 1.24 eV for the saddle that limits its own easiest path, and on the same structures, with no atom moved, a second potential, PET-OMat, has 1.27 eV.", "The remaining notes are on the crystal's structure and ground state.", "Learned potentials relaxed some other structures of this formula and put them higher, and DFT didn't calculate them, so one may still be lower."]}, "run_times": {"this_property": ["HSE06 single point, 5 runs: from 26 s (8 atoms, 32 k-points) to 2.4 min (63 atoms, 1 k-point, charged cell) on 16 vCPUs, summing to 8.8 min.", "r²SCAN single point, 6 runs: from 8 s (8 atoms, 32 k-points) to 52 s (63 atoms, 1 k-point, charged cell) on 4 vCPUs, summing to 4.1 min.", "The learned potential PET-MAD, relaxations and nudged elastic bands for a vacancy's hops, then single points of the smaller cell in PET-OMat (63 atoms, at least 2 paths, minima and saddles relaxed again with 255 atoms): 4.2 min on 16 vCPUs (AMD EPYC).", "The learned potential PET-MAD, finite-difference Hessian to precondition DFT's steps, 3 runs (63 atoms): 43 to 51 s each on 4 vCPUs (AMD EPYC), summing to 2.3 min.", "Together these used 3.9 vCPU-hours."]}}